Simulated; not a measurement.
{"formula": "HfTaCo2Ir2Zn2", "space_group": "P-4m2", "property": "magnetic ground state among collinear orders", "method": {"name": "r²SCAN", "program": "dft", "known_error": "On metals of V to Ni other than oxides and halides in our tests, it told rightly whether a magnet has a net moment or is an antiferromagnet in 82 of 96, made strong magnets' net moments 14% too large on average, and gave moments to 13 of 22 that have no magnetic order. Its competing phases and elements may have used any of our builds. Put on one zero, their energies agreed within 0.13 meV per atom in nine of ten, but about one magnetic run in fifty ended in another state."}, "notes": ["The moments are spins alone, and a site's is that within a sphere whose radius is about 0.4 of its atom's shortest bond.", "The values with spin–orbit coupling rest on a further run, with no atom moved and the spins started along c. All the others leave it out.", "r²SCAN puts the magnetic metals Cr, Fe and Co too low in energy beside many of their compounds, so one that has been made can seem unstable, most of all where that element is among its competing phases.", "Plain r²SCAN's moments in the antiferromagnetic metals that we tested were about right where the measured ones are large, but 1 to 2 μB too high where those are about 2 μB or less. Plain r²SCAN also gives moments, small or large, to many metals that have no magnetic order."], "caution": "Some of these results are doubtful; see the notes after them.", "structure": {"cell": {"a": 4.323, "c": 6.158}, "sites": [["Hf", "1a", 0, 0, 0], ["Ta", "1c", 0.5, 0.5, 0.5], ["Co", "2g", 0, 0.5, 0.2572], ["Ir", "2g", 0, 0.5, 0.7414], ["Zn", "1b", 0.5, 0.5, 0], ["Zn", "1d", 0, 0, 0.5]], "relaxed_in": "r²SCAN", "starting_structure": "a calculated one from the Open Quantum Materials Database"}, "values": {"magnetic_order": "antiferromagnetic", "kind_of_order_is_decided_in_this_method": true, "net_moment_μB_per_formula_unit": 0.0, "site_moments_μB": {"Co": [1.36, -1.36], "Ir": [0.13, -0.13]}, "with_spin_orbit": {"sizes_of_spin_moments_μB": {"Co": 1.35}}, "without_it_on_the_same_k_points": {"sizes_of_spin_moments_μB": {"Co": 1.35}}, "list_of_orders": [{"order": "the ground state's order (spins opposed in half of the Co–Co pairs at 4.27 Å, all at 4.32 Å, half at 4.40 Å and none at 6.16 Å)", "energy_meV_per_magnetic_atom": -56}, {"order": "spins opposed in all of the Co–Co pairs at 4.27 Å, none at 4.32 Å, all at 4.40 Å and none at 6.16 Å", "energy_meV_per_magnetic_atom": -54}, {"order": "spins opposed in half of the Co–Co pairs at 4.27 Å, all at 4.32 Å, half at 4.40 Å and all at 6.16 Å", "energy_meV_per_magnetic_atom": -11.9}, {"order": "parallel spins", "energy_meV_per_magnetic_atom": 0}]}, "ground_state": {"method": "r²SCAN", "program": "dft", "energy_above_hull_meV_per_atom": 20}, "notes_on_the_results": {"notes": ["By their coarse meshes of k-points, the list's energies can be several meV off.", "Spins are opposed in half of the Co–Co pairs at 4.28 Å and in all at 4.32 Å. The spins form alternating (110) layers, 3.1 Å apart.", "This is the lowest state found from nine collinear starts. The list's distances and energies, per Co, are from rougher runs with fewer k-points, on the structure relaxed from parallel spins. With the two compared states relaxed and with the full k-points, this state lies 58 meV per Co below parallel spins. The list leaves out further states, from +13.0 up."]}}